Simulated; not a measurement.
{"formula": "Ti12AuIn3", "space_group": "P4/mmm", "property": "magnetic ground state among collinear orders", "method": {"name": "r²SCAN", "program": "dft", "known_error": "On metals with no moment on V to Ni or in an f shell in our tests, it told rightly whether a magnet has a net moment or is an antiferromagnet in 4 of 7, gave moments to 7 of 18 that have no magnetic order, and made weak magnets' moments several times too large. Its competing phases and elements may have used any of our builds. Put on one zero, their energies agreed within 0.13 meV per atom in nine of ten, but about one magnetic run in fifty ended in another state."}, "notes": ["The moments are spins alone, and a site's is that within a sphere whose radius is about 0.4 of its atom's shortest bond.", "A label such as Ti1 counts that element's sites, in the structure's order.", "The polarisation is averaged over about 0.1 eV.", "r²SCAN can give a metal moments that are too large, or that the real one lacks, and can choose the wrong order."], "caution": "Some of these results are doubtful; see the notes after them.", "values": {"magnetic_order": "ferromagnetic", "kind_of_order_is_decided_in_this_method": true, "net_moment_μB_per_formula_unit": 17.39, "magnetisation_T": 0.69, "site_moments_μB": {"Ti1": 1.14, "Ti2": 1.23, "Ti3": 1.21, "Ti4": 1.06, "Ti5": 1.24, "Au": 0.08, "In1": -0.07, "In2": -0.07}, "spin_polarisation_at_fermi_level_percent": 50, "list_of_orders": [{"order": "parallel spins", "energy_meV_per_magnetic_atom": 0}, {"order": "spins opposed in none of the Ti1–Ti4 pairs at 2.87 Å, all of the Ti3–Ti4 pairs at 2.96 Å and none of the Ti5–Ti5 pairs at 2.97 Å", "energy_meV_per_magnetic_atom": 16.5}, {"order": "spins opposed in half of the Ti1–Ti4 pairs at 2.87 Å, half of the Ti3–Ti4 pairs at 2.96 Å and none of the Ti5–Ti5 pairs at 2.97 Å (0.3 to 1.2 μB on Ti)", "energy_meV_per_magnetic_atom": 21}]}, "structure": {"cell": {"a": 4.199, "c": 16.58}, "sites": [["Ti", "1a", 0, 0, 0], ["Ti", "1b", 0, 0, 0.5], ["Ti", "2g", 0, 0, 0.2439], ["Ti", "4i", 0, 0.5, 0.1177], ["Ti", "4i", 0, 0.5, 0.372], ["Au", "1c", 0.5, 0.5, 0], ["In", "1d", 0.5, 0.5, 0.5], ["In", "2h", 0.5, 0.5, 0.2455]], "relaxed_in": "r²SCAN", "starting_structure": "a calculated one from the Alexandria database"}, "ground_state": {"method": "r²SCAN", "program": "dft", "energy_above_hull_meV_per_atom": 31}, "notes_on_the_results": {"notes": ["By their coarse meshes of k-points, the list's energies can be several meV off.", "This is the lowest state found from 35 collinear starts. The list's distances and energies, per Ti, are from rougher runs with fewer k-points, on the structure relaxed from parallel spins. With the two compared states relaxed and with the full k-points, the best other state of short period lies 14.7 meV per Ti higher. An order that turns over less often, as with two layers up and two down, or unevenly, as with one spin in four, lies closer to parallel spins, at +13.7 meV per Ti with the full k-points, but isn't counted as the best other state. The list leaves out further states, from +24 up.", "Its bands and formation energy have no values with spin–orbit coupling, since the run with it ended with other moments than the run without, which may or may not be the coupling's doing.", "The sizes of their spin moments in μB with the coupling, and in brackets without it, are: Ti 0.39 to 1.22 (1.06 to 1.23), net 7.88 (17.34) per formula unit."]}}